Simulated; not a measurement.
{"formula": "Ba3CaTa2O9", "space_group": "P-3m1", "property": "effective masses", "method": {"name": "r²SCAN without spin–orbit coupling or phonons, as the bare bands' conductivity masses, averaged over each edge's carriers at 300 K", "program": "The DFT code and BoltzTraP2 26.3.1", "known_error": "In our tests against HSE06 with spin–orbit coupling, r²SCAN's mean masses were 8% off for the electrons of 12 semiconductors and 13% off for the holes of nine, which were mostly too light."}, "notes": ["A carrier's mass is the harmonic mean over directions.", "The distance to the next band is the least at one k-point, among the states within 0.1 eV of the edge.", "Spin–orbit coupling on its heavy atoms can change the masses markedly.", "The remaining notes are on the crystal's structure and ground state.", "In a wide-gap oxide of Ti, V, Nb, Ta, Mo or W, the gap in r²SCAN is typically 0 to 15% below the measured edge of absorption, by our tests."], "values": {"electron_mass_mₑ": 0.88, "electron_masses_by_direction_mₑ": {"in the ab plane": 0.8, "along c": 1.1}, "electron_density_of_states_mass_mₑ": 0.89, "effective_density_of_conduction_states_at_300_K_per_cm3": 2.1e+19, "conduction_bottom_at": "Γ", "distance_to_the_next_conduction_band_eV": 0.08, "hole_mass_mₑ": 2.4, "hole_masses_by_direction_mₑ": {"in the ab plane": 2.2, "along c": 2.7}, "hole_density_of_states_mass_mₑ": 7.1, "effective_density_of_valence_states_at_300_K_per_cm3": 4.7e+20, "valence_top_at": "A", "distance_to_the_next_valence_band_eV": 0.0}, "structure": {"cell": {"a": 5.908, "c": 7.298}, "sites": [["Ba", "1a", 0, 0, 0], ["Ba", "2d", "1/3", "2/3", 0.3324], ["Ca", "1b", 0, 0, 0.5], ["Ta", "2d", "1/3", "2/3", 0.8316], ["O", "3e", 0.5, 0, 0], ["O", "6i", 0.1772, 0.8228, 0.687]], "relaxed_in": "r²SCAN", "starting_structure": "a calculated one from the Materials Project"}, "ground_state": {"method": "r²SCAN", "program": "dft", "energy_above_hull_meV_per_atom": 0, "magnetic_order": "none"}, "notes_on_the_results": {"notes": ["Two bands meet at the valence top."]}, "run_times": {"this_property": ["r²SCAN single point with band energies (15 atoms, 4×4×4 k-mesh, bands at 38 k-points): 9 s on 4 vCPUs (AMD EPYC).", "r²SCAN single point with band energies, 4 runs (15 atoms, 4×4×4 k-mesh): from 9 s (bands at 256 k-points) to 15 s (bands at 320 k-points) on 16 vCPUs (AMD EPYC), summing to 47 s.", "BoltzTraP2, band interpolation and Boltzmann transport (15 atoms, 10 bands, 487 irreducible k-points): 8 s on 4 vCPUs (AMD EPYC).", "Together these used 14 vCPU-minutes."]}}